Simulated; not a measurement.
{"material": "amorphous Ca₅₄Ti₂₁Zr₁₈Ni₇", "nominal_atomic_percent": {"Ca": 54.0, "Ni": 7.0, "Ti": 21.0, "Zr": 18.0}, "how_its_cells_were_made": "The learned potential PET-MAD-S 1.6 cooled 6 melts of about 100 atoms (starting temperature 1800 to 2200 K) at 20 to 24 K/ps, with its pressure corrected to DFT's, to 45% of their starting temperature, and then to 300 K in a few ps. VASP, in r²SCAN at one k-point, without spin, then relaxed each glass's atoms and volume at 0 K. So fast a quench leaves more disorder than a real glass has, and the composition may really crystallise or unmix.", "caution": "Some of these results are doubtful; see the notes after them.", "cell": "Number 5 of 6. One cell's values scatter about the glass's.", "atoms_in_the_cell": {"Ca": 54, "Ni": 7, "Ti": 21, "Zr": 18}, "structure": {"method": "A learned potential's quench, relaxed in r²SCAN by VASP.", "cubic_cell_side_angstrom": 14.557, "positions_angstrom": {"Ca": [[0.12, 0.08, 10.25], [2.03, 7.72, 4.28], [3.72, 13.95, 11.45], [4.96, 10.91, 13.56], [10.53, 8.59, 2.87], [13.42, 6.44, 4.42], [5.8, 2.27, 12.83], [2.41, 12.13, 8.45], [1.52, 10.56, 11.64], [2.15, 12.44, 1.29], [9.85, 7.55, 13.99], [5.56, 10.08, 9.91], [9.61, 5.35, 4.71], [12.38, 2.8, 10.0], [1.6, 8.99, 0.45], [9.02, 3.92, 8.02], [13.88, 10.22, 3.01], [12.82, 9.89, 12.98], [5.93, 13.05, 7.17], [7.52, 9.25, 4.98], [11.09, 1.1, 0.25], [14.36, 13.56, 13.59], [7.38, 1.76, 5.44], [11.14, 1.65, 4.6], [7.71, 10.14, 1.36], [9.03, 12.94, 4.0], [13.49, 14.09, 2.75], [11.11, 8.65, 6.41], [12.91, 3.52, 2.02], [8.71, 10.5, 12.39], [10.27, 0.15, 8.02], [5.47, 12.72, 3.31], [4.27, 0.55, 0.94], [13.77, 3.59, 6.34], [9.01, 11.22, 8.11], [9.26, 2.3, 11.88], [12.1, 12.07, 5.66], [12.97, 11.33, 9.33], [10.51, 8.6, 10.08], [2.04, 12.17, 4.86], [11.04, 11.84, 0.9], [7.5, 7.24, 8.06], [11.1, 13.48, 11.71], [4.48, 9.14, 2.4], [0.21, 9.4, 6.93], [6.39, 1.66, 8.98], [4.34, 9.66, 6.29], [7.41, 13.41, 10.76], [12.16, 5.92, 8.5], [14.49, 0.13, 6.53], [7.56, 1.82, 1.96], [13.28, 6.96, 0.8], [9.46, 4.63, 1.21], [7.74, 13.55, 14.36]], "Ni": [[1.54, 6.18, 1.74], [5.08, 7.27, 4.56], [0.7, 2.29, 8.37], [0.18, 4.64, 8.95], [6.99, 4.3, 3.12], [5.94, 4.59, 8.2], [14.48, 1.97, 4.01]], "Ti": [[2.6, 4.81, 12.47], [2.53, 4.03, 8.06], [14.41, 4.88, 11.35], [3.21, 6.37, 0.04], [4.27, 3.75, 10.12], [3.07, 4.91, 5.34], [2.25, 5.88, 10.15], [12.52, 6.86, 11.87], [5.8, 4.57, 0.88], [1.14, 6.35, 7.58], [4.93, 6.42, 9.98], [5.24, 5.35, 12.53], [1.62, 2.94, 10.51], [0.77, 4.56, 14.53], [2.13, 2.39, 5.76], [7.7, 5.06, 13.2], [3.23, 3.66, 0.8], [4.05, 5.78, 2.68], [0.91, 6.91, 12.67], [7.06, 4.77, 10.46], [4.61, 3.06, 6.71]], "Zr": [[3.0, 1.15, 8.29], [9.87, 5.51, 11.38], [6.07, 7.33, 14.38], [4.09, 6.46, 7.25], [0.99, 1.75, 0.96], [6.06, 5.16, 5.3], [3.7, 7.83, 12.13], [6.97, 6.73, 2.65], [7.21, 7.35, 11.59], [2.31, 2.06, 13.08], [12.12, 4.5, 13.22], [14.43, 7.65, 10.02], [13.88, 2.37, 13.03], [4.42, 3.04, 3.5], [2.68, 8.44, 9.16], [1.39, 4.02, 3.14], [4.14, 0.52, 5.37], [2.0, 0.79, 3.46]]}}, "density": {"method": "The volume that VASP's r²SCAN gave after the learned potential's quench.", "known_error": "Against 31 measured amorphous metals it was 3% high on average, and its root-mean-square error in a change was 9%.", "g_per_cm3": 2.81}, "resistivity": {"method": "Calculated by the Kubo–Greenwood formula, in r²SCAN without spin, by our plane-wave PAW DFT code, at 500 eV on a shifted 3×3×3 mesh. The formula's delta function is broadened to a half-width of 0.1 eV at 1/e of its height. The conductivity is averaged over the axes. The structure is VASP's relaxed one, with no thermal motion, so the temperature enters only by the Fermi function. Spin–orbit coupling, localisation beyond the cell, and a real sample's impurities, voids and surfaces are left out.", "known_error": "It narrowly missed our bar on 93 measured amorphous metals with under 40% of Mn, Fe and Co. It was about 10% low on average, and the root-mean-square error of the logarithm was 26% (32% among films), against 53% for one constant. By a split made afterwards, the 71 that are based on transition metals give 21% against 28%, with 83% of clearly different pairs in the right order, where our bar is 85%. All ten that measure over 300 µΩ cm came out at 0.4 to 0.7 of that. Only one of the 93 held nitrogen, and none was a boride or phosphide of an early transition metal.", "at_300_k_microohm_cm": 170.0, "at_other_broadenings_microohm_cm": {"0.05 eV": 173.0, "0.2 eV": 168.0, "0.4 eV": 179.0}, "notes_on_the_results": {"cautions": ["Among the checked alloys that were calculated at 100 to 200 µΩ cm, one constant did as well as this method (22%), so a small difference from another such alloy may not be real."]}}, "density_of_states": {"method": "Our sums over the same levels, in r²SCAN without spin, by our plane-wave PAW DFT code, each broadened by exp(−x²/s²) with s = 0.15 eV, and counting both spins.", "known_error": "It wasn't checked against measurements. A measured Sommerfeld coefficient is larger than the bare one, by the electrons' coupling to vibrations and spins.", "at_the_fermi_level_per_ev_and_atom": 1.1}, "notes_on_the_results": {"caution": ["Some or all of this alloy's cells have partly unmixed, into domains about as wide as a cell. So the values can depend on the cell's size, and needn't be a uniform glass's."]}, "run_times": ["r²SCAN ground state and Kubo–Greenwood sums in our DFT code (100 atoms): 729 s on 16 vCPUs (AMD EPYC)."]}